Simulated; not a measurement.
{"formula": "C8H18F6O6P2S2", "space_group": "R-3m", "property": "electric field gradients and quadrupole couplings", "method": {"name": "r²SCAN+rVV10", "program": "dft", "known_error": "In our tests on 74 crystals, 83 quadrupole couplings of various elements lay typically 10% from the measured ones, and within 25% four times in five, though small ones can be far off."}, "notes": ["The gradients are for atoms at rest. Vzz is the tensor's principal value of largest size. A coupling is the size of eQVzz/h, for the isotope's tabulated quadrupole moment Q (Stone, IAEA, INDC(NDS)-0833, 2021). A site's number counts its element's sites in the structure's order.", "Our tests had no ²H. Where water or a CH₃, NH₃ or NH₄ group turns, a measured coupling is an average, and can be far smaller.", "The remaining notes are on the crystal's structure and ground state.", "In a crystal of molecules, the gap in r²SCAN+rVV10 was typically 35 to 45% narrower than by G₀W₀ in our tests."], "structure": {"cell": {"a": 9.056, "c": 17.493}, "sites": [["C", "6c", 0, 0, 0.104], ["C", "18h", 0.1086, 0.8914, 0.5923], ["H", "18h", 0.1094, 0.8906, 0.6548], ["H", "36i", 0.0401, 0.2793, 0.5712], ["P", "6c", 0, 0, 0.437], ["O", "18h", 0.0901, 0.9099, 0.2285], ["S", "6c", 0, 0, 0.2092], ["F", "18h", 0.0798, 0.9202, 0.9233]], "relaxed_in": "r²SCAN+rVV10", "starting_structure": "a measured one from the Crystallography Open Database"}, "values": {"sites": {"C1": {"Vzz_1e21_V_per_m2": -4.11, "asymmetry": 0.0}, "C2": {"Vzz_1e21_V_per_m2": 1.67, "asymmetry": 0.11}, "H1": {"Vzz_1e21_V_per_m2": 2.7, "asymmetry": 0.04, "isotope": "2H", "quadrupole_coupling_size_MHz": 0.186, "highest_NQR_line_MHz": 0.142}, "H2": {"Vzz_1e21_V_per_m2": 2.71, "asymmetry": 0.03, "isotope": "2H", "quadrupole_coupling_size_MHz": 0.187, "highest_NQR_line_MHz": 0.142}, "P": {"Vzz_1e21_V_per_m2": 4.72, "asymmetry": 0.0}, "O": {"Vzz_1e21_V_per_m2": 11.8, "asymmetry": 0.35, "Vzz_axis": "towards a neighbouring S", "isotope": "17O", "quadrupole_coupling_size_MHz": 7.28, "highest_NQR_line_MHz": 2.13}, "S": {"Vzz_1e21_V_per_m2": 2.73, "asymmetry": 0.0, "isotope": "33S", "quadrupole_coupling_size_MHz": 4.58, "highest_NQR_line_MHz": 2.29}, "F": {"Vzz_1e21_V_per_m2": 27.3, "asymmetry": 0.0}}}, "ground_state": {"method": "r²SCAN+rVV10", "program": "dft", "energy_above_hull_meV_per_atom": 279, "magnetic_order": "none"}, "notes_on_the_results": {"notes": ["By Löwdin's projections, O's p orbital along the axis of Vzz holds 1.47 electrons, and the two across it 1.77 each on average. These counts move charge from anions to cations, so they compare only between sites with like neighbours, and to about 0.03 electron. In our tests such counts followed large changes of a gradient, but not always those of about 10%.", "The remaining notes are on the crystal's structure and ground state.", "Its volume ends 5% smaller than in the measured structure from which it began. The calculation leaves out thermal and zero-point expansion."]}, "run_times": {"this_property": ["r²SCAN+rVV10 single point with electric field gradients (42 atoms, 5×5×5 k-mesh): 10 s on 16 vCPUs (AMD EPYC).", "r²SCAN+rVV10 single point (42 atoms, 5×5×5 k-mesh): 10 s on 16 vCPUs (AMD EPYC).", "Together these used 5.3 vCPU-minutes."]}}